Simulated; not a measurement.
{"formula": "BaNiIrO6", "space_group": "P312", "property": "relaxed structure and formation energy", "method": {"name": "r²SCAN+U (U = 2.4 eV on Ni)", "program": "our DFT code", "known_error": "On oxides and halides with a U in our tests, it missed measured formation enthalpies by 0.03 eV per atom and volumes by 1% on average. Its competing phases and elements may have used any of our builds. Put on one zero, their energies agreed within 0.13 meV per atom in nine of ten, but about one magnetic run in fifty ended in another state."}, "notes": ["A learned potential took the relaxation's first steps, and DFT finished it. No distortion of lower symmetry was looked for, except any that an order of spins or orbitals brings, so the crystal may be unstable against one.", "The values with spin–orbit coupling rest on a further run, with no atom moved and the spins started along c. All the others leave it out. In our tests on six compounds, our DFT code and VASP differed by 0.01 eV per atom on average in the coupling's effect on the formation energy.", "The hull is built from a list of measured and predicted phases of these elements, in the same method. Most of those were relaxed by a learned potential and then loosely by DFT, which in a few left the potential's cell as it was.", "The energies of the metals with a U, and of O₂, F₂ and Cl₂, each have a shift that is fitted to measured formation enthalpies.", "The formation energy is relative to bcc Ba, Ni's fitted energy, fcc Ir and O₂'s fitted energy.", "Our list of phases has no other structure of this formula, so none was compared.", "Its gap is called direct or indirect in the zone of the magnetic cell, which is 4 times as large as the crystal's primitive cell and folds its bands.", "The magnetic orders were compared without spin–orbit coupling, which is strong on Ir, and can change which is lowest.", "r²SCAN+U can choose the wrong magnetic order, or give one to a crystal that really has none."], "caution": "Some of these results are doubtful; see the notes after them.", "structure": {"cell": {"a": 5.035, "c": 5.815}, "sites": [["Ba", "1a", 0, 0, 0], ["Ni", "1d", "1/3", "2/3", 0.5], ["Ir", "1f", "2/3", "1/3", 0.5], ["O", "6l", 0.3713, -0.0082, 0.6799]], "relaxed_in": "r²SCAN+U (U = 2.4 eV on Ni)", "before_relaxation": {"source": "a calculated one from the Alexandria database", "space_group": "P312", "cell": {"a": 5.292, "c": 5.66}, "sites": [["Ba", "1a", 0, 0, 0], ["Ni", "1d", "1/3", "2/3", 0.5], ["Ir", "1f", "2/3", "1/3", 0.5], ["O", "6l", 0.3988, 0.0179, 0.6918]]}}, "values": {"formation_energy_eV_per_atom": -1.385, "energy_above_hull_meV_per_atom": 64, "band_gap_eV": 0.54, "gap_is_direct": false, "least_direct_gap_eV": 0.57, "density_g_per_cm3": 6.3, "volume_Å3_per_atom": 14.18, "magnetic_order": "antiferromagnetic", "kind_of_order_is_decided_in_this_method": true, "net_moment_μB_per_formula_unit": 0.0, "formation_energy_with_spin_orbit_eV_per_atom": -1.397, "band_gap_with_spin_orbit_eV": 0.45, "dimensions_of_bonding": 3, "is_polar": false, "nearest_neighbours_Å": {"Ni–O": 1.87, "Ir–O": 1.92, "Ba–O": 2.65}, "neighbours": {"Ba": "6 O at 2.65 Å [BaO₆ octahedron, angles 76 to 105°]", "Ni": "6 O at 1.87 Å [NiO₆ octahedron, angles 81 to 96°]", "Ir": "6 O at 1.92 Å [IrO₆ octahedron, angles 79 to 96°]", "O": "1 Ni at 1.87 Å, 1 Ir at 1.92 Å (Ni–O–Ir 100°) and 1 Ba at 2.65 Å"}, "shortest_distances_of_other_pairs_Å": {"Ni–Ir": 2.91}, "lowest_mixture_of_other_formulas": [{"formula": "Ba3Ir2O9", "space_group": "R-3c", "share_of_atoms": 0.518, "formation_energy_eV_per_atom": -2.007, "structure_is_from": "Alexandria"}, {"formula": "NiIrO4", "space_group": "Cmmm", "share_of_atoms": 0.222, "formation_energy_eV_per_atom": -1.003, "structure_is_from": "OQMD"}, {"formula": "Ni7O8", "space_group": "Fm-3m", "share_of_atoms": 0.159, "formation_energy_eV_per_atom": -1.166, "structure_is_from": "our own calculations"}, {"formula": "O2", "share_of_atoms": 0.101}], "energy_above_that_mixture_meV_per_atom": 64}, "notes_on_the_results": {"notes": ["Through its 6 O, Ba shares corners with 6 Ni and 6 Ir. Through its 6 O, Ni shares edges with 3 Ir, and corners with 6 Ba. Through its 6 O, Ir shares edges with 3 Ni, and corners with 6 Ba.", "In its magnetic order, a distortion shifts atoms by up to 0.01 Å, which is averaged out in the structure that is given.", "Occupations of the d shells' natural orbitals, out of 1 for each spin, with U = 2.4 eV on Ni: Ni, majority 0.99 × 3, 0.56, 0.51 and minority 1.00, 0.99 × 2, 0.55, 0.50.", "The crystal has moments on Ir, which has no U, and in our tests on such compounds the gap in r²SCAN+U was typically a third of HSE06's."]}, "run_times": {"relaxation_and_ground_state": ["The learned potential PET-OMat, first guess at the structure, which DFT may not use (9 atoms): 7 s on 4 vCPUs (AMD EPYC).", "Our DFT code, r²SCAN+U single point, 11 runs: from 10 s (9 atoms, 180 k-points, light settings) to 41 s (9 atoms, 8×8×8 k-mesh, spin-polarised) on 4 vCPUs (AMD EPYC), summing to 4.4 min.", "Our DFT code, r²SCAN+U single point, 5 runs (spin-polarised): from 22 s (18 atoms, 90 k-points, light settings) to 1.7 min (36 atoms, 128 k-points) on 16 vCPUs (AMD EPYC), summing to 4.0 min.", "Our DFT code, r²SCAN+U search for the lowest filling of the orbitals (9 atoms, 3×3×3 k-mesh, spin-polarised, light settings): 19 s on 4 vCPUs (AMD EPYC).", "Our DFT code, r²SCAN+U relaxation, 3 runs (spin-polarised): from 23 s (9 atoms, 7×7×7 k-mesh, 9 steps) to 47 s (36 atoms, 45 k-points, 4 steps) on 16 vCPUs (AMD EPYC), summing to 93 s.", "Our DFT code, r²SCAN+U single point (9 atoms, 81 k-points, spin-polarised): 32 s on 4 vCPUs (AMD EPYC).", "Our DFT code, r²SCAN+U single point with band energies, 4 runs (36 atoms, spin-polarised): from 42 s (30 k-points, bands at 13 k-points) to 3.7 min (128 k-points, bands at 107 k-points) on 16 vCPUs, summing to 8.5 min.", "Our DFT code, r²SCAN+U+SOC single point with band energies (36 atoms, 30 k-points, bands at 13 k-points): 15 min on 16 vCPUs (AMD EPYC).", "Together these used 8.0 vCPU-hours."]}}